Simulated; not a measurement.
{"formula": "La2Ag4Al5", "space_group": "Immm", "property": "electric field gradients and quadrupole couplings", "method": {"name": "r²SCAN", "program": "dft", "known_error": "In our tests on 74 crystals, 83 quadrupole couplings of various elements lay typically 10% from the measured ones, and within 25% four times in five, though small ones can be far off."}, "notes": ["The gradients are for atoms at rest. Vzz is the tensor's principal value of largest size. A coupling is the size of eQVzz/h, for the isotope's tabulated quadrupole moment Q (Stone, IAEA, INDC(NDS)-0833, 2021). A site's number counts its element's sites in the structure's order."], "caution": "Some of these results are doubtful; see the notes after them.", "structure": {"cell": {"a": 5.506, "b": 8.848, "c": 9.576}, "sites": [["La", "4g", 0, 0.236, 0], ["Ag", "8l", 0, 0.2444, 0.3338], ["Al", "2b", 0, 0.5, 0.5], ["Al", "8m", 0.2508, 0, 0.2549]], "relaxed_in": "r²SCAN", "starting_structure": "a calculated one from the Alexandria database"}, "values": {"sites": {"La": {"Vzz_1e21_V_per_m2": 5.05, "asymmetry": 0.15, "isotope": "139La", "quadrupole_coupling_size_MHz": 25.2, "highest_NQR_line_MHz": 5.38}, "Ag": {"Vzz_1e21_V_per_m2": -6.44, "asymmetry": 0.25}, "Al1": {"Vzz_1e21_V_per_m2": -0.6, "asymmetry": 0.43, "Vzz_axis": "along a", "isotope": "27Al", "quadrupole_coupling_size_MHz": 2.12, "highest_NQR_line_MHz": 0.615}, "Al2": {"Vzz_1e21_V_per_m2": 1.39, "asymmetry": 0.55, "Vzz_axis": "towards a neighbouring Al", "isotope": "27Al", "quadrupole_coupling_size_MHz": 4.92, "highest_NQR_line_MHz": 1.4}}}, "ground_state": {"method": "r²SCAN", "program": "dft", "energy_above_hull_meV_per_atom": 74, "magnetic_order": "none"}, "notes_on_the_results": {"notes": ["By Löwdin's projections, Al1's p orbital along the axis of Vzz holds 0.85 electrons, and the two across it 0.85 each on average; Al2's p orbital along the axis of Vzz holds 0.74 electrons, and the two across it 0.87 each on average. These counts move charge from anions to cations, so they compare only between sites with like neighbours, and to about 0.03 electron. In our tests an imbalance of under 0.2 electron followed the gradient poorly.", "At La and Ag, a coarser mesh of k-points may change the gradient by up to a quarter, or by 0.04 × 10²¹ V/m² where it is small."]}, "run_times": {"this_property": ["r²SCAN single point with electric field gradients (11 atoms, 864 k-points): 15 s on 16 vCPUs (AMD EPYC).", "r²SCAN single point with electric field gradients (11 atoms, 384 k-points): 22 s on 4 vCPUs (AMD EPYC).", "r²SCAN single point (11 atoms, 384 k-points): 39 s on 4 vCPUs (AMD EPYC).", "Together these used 8.1 vCPU-minutes."]}}